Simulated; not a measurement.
{"material": "amorphous Ge₂₆Ag₇Se₄₅Te₂₂", "nominal_atomic_percent": {"Ag": 7.0, "Ge": 26.0, "Se": 45.0, "Te": 22.0}, "how_its_cells_were_made": "The learned potential PET-MAD-S 1.6 cooled 6 melts of about 100 atoms (starting temperature 1000 to 1100 K) at 7.5 to 8.3 K/ps, under 1 GPa and with its pressure corrected to DFT's, to 45% of their starting temperature, and then to 300 K in a few ps. VASP, in r²SCAN+rVV10 without spin, then relaxed each glass's atoms and volume at 0 K. The melts were cooled under a load, which was chosen to bring six trial glasses near their measured densities. So fast a quench leaves more disorder than a real glass has, and the composition may really crystallise or unmix.", "cell": "Number 5 of 6. One cell's values scatter about the glass's.", "atoms_in_the_cell": {"Ag": 6, "Ge": 26, "Se": 45, "Te": 22}, "structure": {"method": "A learned potential's quench, last relaxed in r²SCAN+rVV10 by our DFT code.", "cubic_cell_side_angstrom": 14.277, "positions_angstrom": {"Ag": [[6.52, 1.91, 10.59], [11.4, 12.2, 4.4], [11.41, 0.0, 2.41], [12.07, 6.79, 5.58], [5.52, 14.12, 14.07], [4.13, 4.84, 7.56]], "Ge": [[11.09, 1.37, 11.69], [13.2, 5.95, 0.27], [0.37, 13.86, 0.5], [0.46, 2.12, 7.39], [1.29, 7.74, 5.56], [14.06, 13.21, 9.6], [10.71, 7.12, 10.85], [6.02, 5.2, 14.08], [11.74, 1.81, 5.01], [7.85, 8.31, 8.16], [10.24, 9.66, 0.58], [4.78, 8.41, 13.77], [8.15, 11.15, 5.6], [6.41, 2.06, 2.17], [12.65, 10.46, 11.77], [1.15, 11.06, 7.54], [2.45, 13.89, 2.65], [2.6, 11.02, 0.19], [4.46, 10.5, 6.0], [9.89, 0.29, 7.42], [10.21, 4.53, 3.04], [4.88, 2.17, 5.5], [5.96, 11.22, 8.92], [9.26, 3.99, 12.37], [9.1, 13.14, 2.23], [2.53, 5.67, 0.4]], "Se": [[1.53, 1.45, 1.36], [6.0, 4.27, 5.77], [9.87, 6.98, 8.53], [7.02, 3.29, 12.98], [7.79, 0.51, 0.96], [13.06, 14.23, 4.42], [12.05, 12.42, 10.62], [5.26, 12.9, 10.42], [2.4, 11.61, 5.62], [2.88, 2.72, 4.3], [9.2, 6.37, 12.48], [0.59, 9.28, 3.94], [9.44, 1.23, 5.13], [4.67, 9.16, 4.05], [10.79, 2.84, 13.73], [9.99, 12.04, 6.73], [1.85, 13.03, 12.97], [4.24, 4.09, 1.0], [0.2, 5.59, 5.6], [6.16, 0.66, 4.21], [7.24, 6.61, 1.34], [7.61, 4.85, 9.21], [7.76, 11.25, 3.28], [7.91, 8.78, 5.85], [5.08, 6.53, 12.33], [10.53, 9.39, 11.54], [9.16, 11.83, 0.13], [3.15, 7.87, 1.14], [4.24, 10.32, 12.58], [7.97, 4.0, 2.47], [7.53, 1.19, 7.98], [6.17, 6.61, 8.64], [6.92, 8.8, 0.38], [13.93, 8.22, 14.01], [0.81, 8.67, 7.78], [4.41, 9.49, 8.16], [9.85, 5.63, 5.05], [11.0, 6.1, 1.27], [7.89, 10.11, 9.7], [11.95, 2.91, 2.9], [0.64, 12.35, 2.33], [0.63, 5.16, 1.77], [2.3, 0.51, 4.86], [13.72, 12.69, 7.29], [9.99, 3.21, 10.29]], "Te": [[0.26, 1.42, 10.05], [10.61, 9.74, 3.36], [0.66, 9.26, 11.64], [12.98, 6.27, 9.9], [6.1, 12.51, 6.57], [12.15, 3.11, 7.19], [1.87, 11.6, 9.99], [8.32, 3.4, 6.92], [12.11, 13.68, 14.13], [4.41, 12.45, 1.76], [7.03, 12.31, 12.29], [3.8, 1.12, 7.73], [8.57, 0.17, 11.23], [12.81, 7.94, 3.07], [1.38, 4.8, 7.83], [12.18, 8.31, 7.92], [3.81, 7.09, 5.27], [1.93, 5.51, 12.13], [3.52, 0.69, 12.46], [13.62, 4.39, 12.46], [4.15, 2.99, 9.7], [12.72, 10.88, 0.14]]}}, "density": {"method": "The volume that VASP's r²SCAN+rVV10 gave after the learned potential's quench.", "known_error": "It was about 4% under the measured density in 32 chalcogenide glasses and films.", "g_per_cm3": 5.08}, "thermal_conductivity": {"method": "Calculated by the harmonic theory of Allen and Feldman, in r²SCAN+rVV10 without spin, by our plane-wave PAW DFT code. That relaxed the cell's atoms again at its volume, to 0.003 eV/Å, and found its force constants by perturbation theory, at 420 eV and Γ. They were interpolated to 4×4×4 wavevectors, with the long-ranged forces of the Born charges. A mode's diffusivity sums its couplings to the others by the heat flux, and we gave that sum's delta function a Gaussian's standard deviation of 0.36 meV, which is four spacings of the lower half of the modes. The modes have Bose–Einstein statistics, and the structure is frozen at every temperature. Anharmonicity, the long free paths of sound waves, any electrons' heat and a film's interfaces are left out.", "known_error": "It usually reads low, and it failed its check on changes. For about 35 chalcogenide glasses and films at room temperature, it gave a median of about 0.75 of the measured value, and 0.6 to 1.15 for eight in ten. Most bulk selenides read about 0.7, as did Ge₂Sb₂Te₅, the best-measured film, while one laboratory's films and two Te-rich glasses mostly read high. It followed the changes among bulk Ge–Ga–Se glasses, but among like tellurides it did worse than assuming none. Other temperatures are unchecked, and many such glasses soften or crystallise below 600 K.", "at_300_k_w_per_m_k": 0.148, "along_x_y_and_z_at_300_k_w_per_m_k": [0.165, 0.142, 0.137], "by_temperature_w_per_m_k": {"100 K": 0.135, "150 K": 0.142, "200 K": 0.145, "250 K": 0.147, "300 K": 0.148, "400 K": 0.149, "500 K": 0.149, "600 K": 0.149}}, "dielectric_response": {"method": "Perturbation theory in r²SCAN+rVV10 by our DFT code, on one shifted k-point, with the ions' part from the harmonic modes at Γ. One soft mode can dominate that part in a cell.", "known_error": "These weren't checked against measurements, and defect levels in a quenched cell's gap can inflate them. In 99 chalcogenide cells the electronic constant was a median 6% above that of a method in VASP, and the static one 9%. In this cell, the program warned that the k-points may be too few for this response.", "electronic_dielectric_constant": 13.6, "static_dielectric_constant": 22.8, "mean_born_charges_e": {"Ag": 0.93, "Ge": 2.46, "Se": -1.43, "Te": -0.24}}, "run_times": ["r²SCAN+rVV10 relaxation, perturbation theory with a field and Allen–Feldman sums in our DFT code (99 atoms): 3,677 s on 16 vCPUs (AMD EPYC)."]}